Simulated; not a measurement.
{"formula": "Tl2HgPuS4", "space_group": "P2/m", "property": "effective masses", "method": {"name": "r²SCAN+rVV10 without spin–orbit coupling or phonons, as the bare bands' conductivity masses, averaged over each edge's carriers at 300 K", "program": "The DFT code and BoltzTraP2 26.3.1", "known_error": "We have no test on magnets or on bands as narrow as its electrons', whose masses depend strongly on the functional, and whose real carriers often hop as small polarons."}, "notes": ["A carrier's mass is the harmonic mean over directions.", "The distance to the next band is the least at one k-point, among the states within 0.1 eV of the edge.", "The moments are held in their order, which a real crystal may have lost at 300 K. Another order, even of nearly the same energy, can halve or double a heavy mass.", "The magnetic cell is 4 times as large as the crystal's primitive cell. That folds the bands, so the next band can be the same one, brought from another wavevector.", "In reality an actinide's 5f bands are much changed by spin–orbit coupling and by correlation, which are left out, so the figures for any edge that is made of them are only a rough guide.", "The remaining notes are on the crystal's structure and ground state.", "A partly filled 5f shell has several states in r²SCAN, and a calculation can end in one that is up to 0.1 eV per atom above the lowest, with another gap and another ranking of the magnetic orders.", "r²SCAN puts the filled 5f levels of plutonium too high and the empty ones too low, so the real gap may be much wider than r²SCAN's.", "The ground state's band edges weren't searched for again with spin–orbit coupling, so its gap with that may be too wide. The ground state's two gaps alone don't show whether spin–orbit coupling has inverted the bands.", "r²SCAN+rVV10 can choose the wrong magnetic order, or give one to a crystal that really has none."], "caution": "Some of these results are doubtful; see the notes after them.", "structure": {"cell": {"a": 6.802, "b": 3.999, "c": 7.841, "beta": 109.19}, "sites": [["Tl", "1a", 0, 0, 0], ["Tl", "1e", 0.5, 0.5, 0], ["Hg", "1f", 0, 0.5, 0.5], ["Pu", "1g", 0.5, 0, 0.5], ["S", "2m", 0.2381, 0, 0.6978], ["S", "2n", 0.2836, 0.5, 0.2884]], "relaxed_in": "r²SCAN+rVV10", "starting_structure": "a calculated one from the Alexandria database"}, "values": {"electron_mass_mₑ": 17, "electron_masses_by_direction_mₑ": {"along [10−1]": 9.1, "at 9° from [101]": 30, "along b": 33}, "electron_density_of_states_mass_mₑ": 9.5, "effective_density_of_conduction_states_at_300_K_per_cm3": 7.4e+20, "distance_to_the_next_conduction_band_of_its_spin_eV": 0.02, "hole_mass_mₑ": 0.56, "hole_masses_by_direction_mₑ": {"at 6° from [101]": 0.3, "along b": 0.56, "at 14° from [10−1]": 3.9}, "hole_density_of_states_mass_mₑ": 1.3, "effective_density_of_valence_states_at_300_K_per_cm3": 3.7e+19, "distance_to_the_next_valence_band_of_its_spin_eV": 0.35}, "ground_state": {"method": "r²SCAN+rVV10", "program": "dft", "energy_above_hull_meV_per_atom": 65, "magnetic_order": "antiferromagnetic"}, "notes_on_the_results": {"notes": ["The gap of these bands, 0.30 eV, is well under HSE06's, 0.77, so their edges may be other states than the real ones, or have other shapes.", "The remaining notes are on the crystal's structure and ground state.", "The ground state's moments on plutonium are the spins alone, without the orbital moments that spin–orbit coupling brings. The real moments on plutonium, and their order, may be quite different, or they may vanish."]}, "run_times": {"this_property": ["r²SCAN+rVV10 single point with band energies, 7 runs (32 atoms, 160 k-points, spin-polarised): from 2.0 min (bands at 2 k-points) to 11 min (bands at 320 k-points) on 16 vCPUs, summing to 40 min.", "BoltzTraP2, band interpolation and Boltzmann transport (32 atoms, 18 bands, 695 irreducible k-points): 23 s on 4 vCPUs (AMD EPYC).", "Together these used 11 vCPU-hours."]}}